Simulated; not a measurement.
{"formula": "Tl2MnGeTe4", "space_group": "I-42m", "property": "lattice thermal conductivity", "of": {"temperature_K": 600}, "method": {"name": "the phonons' Boltzmann equation with three-phonon, four-phonon and isotope scattering but none by spins, and wave-like tunnelling between branches, on forces from r²SCAN+rVV10", "program": "The DFT code, phono3py 4.13 and FourPhonon 1.3, with our own scripts for the force constants", "known_error": "In our tests near 300 K, some in PBEsol, crystals that were too anharmonic for this method or had imaginary modes came out at 0.3 to 4 times the measured value."}, "notes": ["Wavevectors q are in the reciprocal axes of the conventional cell.", "The vibrations are calculated without spin–orbit coupling, which can shift them with such heavy atoms.", "The remaining notes are on the crystal's structure and ground state.", "Without a U, the gap in r²SCAN+rVV10 of a compound with moments on an open d shell can be several times too narrow.", "With spin–orbit coupling a gap in r²SCAN+rVV10 is usually too narrow, so it needn't be nearer the real one than the gap without.", "r²SCAN+rVV10 can choose the wrong magnetic order, or give one to a crystal that really has none."], "caution": "Some of these results are doubtful; see the notes after them.", "values": {"conductivity_W_per_m_K": null}, "structure": {"cell": {"a": 8.46, "c": 6.931}, "sites": [["Tl", "4c", 0, 0.5, 0], ["Mn", "2a", 0, 0, 0], ["Ge", "2b", 0, 0, 0.5], ["Te", "8i", 0.1711, 0.1711, 0.265]], "relaxed_in": "r²SCAN+rVV10", "starting_structure": "a measured one from the Crystallography Open Database"}, "ground_state": {"method": "r²SCAN+rVV10", "program": "dft", "energy_above_hull_meV_per_atom": 0, "magnetic_order": "antiferromagnetic"}, "notes_on_the_results": {"notes": ["The conductivity isn't settled, since in displacements as large as thermal motion's at 600 K the cubic forces are 31.6% of the harmonic ones, and we trust force constants of the lattice at rest only up to 30%. The fitted force constants give no imaginary phonon.", "Its phonons' widths are on average 21.5% of their frequencies, counting none as over 100%, where we trust this perturbation theory only up to 8%. Without four-phonon scattering, whose calculated rates are unsure once they are so high, the mean width would be 9.3%. The solution itself came to 0.21 W/(m K), as a mean over directions. That and the figures below may be far off, and count as no values. In our tests, crystals that were too anharmonic mostly came out at 0.4 to 0.9 times their measured conductivities, but CuI at 4 times. The force constants were fitted to the forces in 68 randomly displaced supercells, without the long-range forces of Born charges, which couldn't be calculated.", "By direction, the solution came to 0.15 W/(m K) in the plane of a and b, and 0.34 along c.", "The forces are those of the antiferromagnetic state that was calculated, at 0 K. Its spins then have less symmetry than the crystal, so the fit averages the force constants over their domains, and misses the harmonic forces by 2.5%. Heat that the spins carry is left out, and so is their scattering of phonons. That scattering would lower the lattice's part, above all where the spins are disordered. In our test at 300 K, MnF₂, MnO and MnTe, and NiO and Fe₂O₃ with a U, came out at 0.7 to 1.4 times their measured conductivities, but Cr₂O₃ at 3.4 times.", "The heat capacity is 1.33 MJ/(m³ K). In displacements as large as classical thermal motion's, the cubic forces are 32% of the harmonic ones. The strongest bonds set that figure, which says little of a loosely held atom. Over all the modes, most of which carry little heat, the phonons' widths are on average 21.5% of their frequencies, and would be 9.3% without four-phonon scattering. Four-phonon collisions make 43% of the scattering of those that carry the heat.", "Half of the heat is carried by phonons below 28 cm⁻¹, and nine tenths below 90, in a spectrum that reaches 228 and whose widest gap runs from 160 to 185. Half is carried by free paths of over 1.3 nm, in modes that hold 1.6% of the heat capacity. Half is carried by phonons that are faster than 1.2 km/s, and half by those that live longer than 1.2 ps. These medians follow whichever modes still carry the heat, so more scattering can raise them. Those figures are of the mean over directions. In the worst one, half of the heat is carried by modes that hold 0.21% of the heat capacity, and the carriers' velocities have a median component that way of 0.82 km/s, and their lifetimes a median of 4.1 ps. In the best, those are 2.3%, 1.0 km/s and 0.91 ps.", "By frequency, in steps of 20 cm⁻¹ from zero, the shares of the heat are 44, 18, 15, 9, 7 and 3%, with 4% above 120. By branch, counted from the lowest at each wavevector, the first 6 carry 17, 20, 13, 2, 8 and 4%, and the other 18 together 34%.", "These are the 8 modes with the largest shares of the heat on this mesh of 1,458 wavevectors, each with its number of equivalent wavevectors, its frequency, speed and lifetime, and their joint share: branch 2 at q = (1/9, 0, 1/9), ×8, 10 cm⁻¹, 1.4 km/s, 14 ps, 3.8%; branch 3 at q = (1/9, 0, 0), ×4, 10 cm⁻¹, 2.3 km/s, 10 ps, 3.8%; branch 1 at q = (1/9, 0, 1/9), ×8, 10 cm⁻¹, 1.3 km/s, 12 ps, 2.9%; branch 3 at q = (1/9, 0, 1/9), ×8, 18 cm⁻¹, 2.4 km/s, 3.6 ps, 2.8%; branch 1 at q = (1/9, 0, 0), ×4, 6 cm⁻¹, 1.3 km/s, 21 ps, 2.5%; branch 2 at q = (1/9, 0, 0), ×4, 6 cm⁻¹, 1.3 km/s, 19 ps, 2.2%; branch 2 at q = (1/9, 1/9, 1/9), ×8, 12 cm⁻¹, 1.4 km/s, 8.8 ps, 2.0%; branch 3 at q = (1/9, 1/9, 0), ×4, 15 cm⁻¹, 2.3 km/s, 6.0 ps, 1.9%. The modes nearest Γ also stand for the longer waves that the mesh misses, so their shares, and those of the lowest frequencies, depend on the mesh. The four-phonon rates are sampled at random, so the lifetime and share of a mode that is scattered mostly that way can be far off.", "It would be 52% higher without four-phonon scattering, the same with one isotope of each element, and the same by relaxation times, which treat every collision as resisting the flow. Tunnelling between modes gives 47% of it, or 0.10 W/(m K), which is left out of the shares of the heat above. Our own correction for the longest sound waves, which phono3py's mesh samples poorly, gives 6% of the conductivity. In grains of 100 nm, whose walls scatter every phonon, it is 0.20 W/(m K), or 95% as much. That includes 0.10 W/(m K) of tunnelling, which was calculated again with the walls' scattering added to the modes' widths. Of the heat in those grains, tunnelling aside, half is carried below 32 cm⁻¹ and nine tenths below 90, and the lowest three branches carry 47%. With tunnelling, the conductivity within such a grain is 0.14 W/(m K) along a, 0.14 along b and 0.32 along c. Tunnelling isn't calculated again for the mean values without four-phonon scattering and with one isotope of each element, but is held at 0.10 W/(m K).", "By the fitted force constants, the lowest optical mode at Γ is 25 cm⁻¹, moving the atoms mostly perpendicular to c, with 93% of its kinetic energy on Tl; and the lowest mode of the waves that double the cell, at q = (1/2, 1/2, 0), is 19 cm⁻¹, moving the atoms mostly along c, with 97% of its kinetic energy on Tl. Under 40 cm⁻¹ the fit can be off by tens of cm⁻¹, and can hide a weak instability. A mode can be low because its atoms are heavy, so these shares needn't show which atom is held most loosely.", "At 600 K its phonons are strongly damped. Heat then also shifts their frequencies, which is left out, and can change the value by a third or more.", "A separate calculation of its harmonic spectrum, by frozen waves, found no imaginary mode at its own wavevectors.", "The remaining notes are on the crystal's structure and ground state.", "A non-collinear magnetic order, of which none was calculated, is likely to be lower.", "In its magnetic order, a distortion shifts atoms by up to 0.02 Å, which is averaged out in the structure that is given."]}, "run_times": {"this_property": ["Drawing of randomly displaced supercells: 1 s on 4 vCPUs (AMD EPYC).", "r²SCAN+rVV10 single point, 72 runs (spin-polarised): from 16 s (48 atoms, 4 k-points) to 2.1 min (80 atoms, 2×2×2 k-mesh) on 16 vCPUs (AMD EPYC), summing to 60 min.", "PBEsol+U single point, 4 runs (16 atoms, spin-polarised): from 11 s (16 k-points, light settings) to 24 s (24 k-points) on 4 vCPUs (AMD EPYC), summing to 68 s.", "PBEsol+U single point (16 atoms, 128 k-points, spin-polarised): 24 s on 16 vCPUs (AMD EPYC).", "PBEsol+U search for the lowest filling of the orbitals, 2 runs (16 atoms, 9 k-points, spin-polarised, light settings): 22 s each on 4 vCPUs (AMD EPYC).", "PBEsol+U relaxation, 3 runs (16 atoms, spin-polarised): from 21 s (96 k-points, 2 steps) to 36 s (48 k-points, 7 steps) on 16 vCPUs (AMD EPYC), summing to 86 s.", "PBEsol+U single point with band energies, 3 runs (16 atoms, 96 k-points, spin-polarised): from 26 s (bands at 20 k-points) to 48 s (bands at 79 k-points) on 16 vCPUs (AMD EPYC), summing to 1.7 min.", "phono3py and FourPhonon, phonon Boltzmann transport with three-phonon scattering and randomly sampled four-phonon processes, after a fit of force constants to given forces (8 atoms, 1,458 three-phonon q-points): 3.7 min on 16 vCPUs (AMD EPYC).", "Together these used 18 vCPU-hours."]}}